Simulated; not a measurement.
{"property": "binding of a point defect to a dislocation", "host": "GaSb", "host_structure": "zinc-blende", "dislocation": "90° Shockley partial", "burgers_vector": "1/6⟨112⟩, 2.50 Å long", "line": "⟨110⟩", "glide_plane": "{111}", "core": "Sb core", "form": "glide set, with the double-period reconstruction", "defect": "Si in place of Sb", "series": ["Substitutes for Sb, and its vacancy, at the 90° Shockley partial (Sb core; double period) in GaSb, by defect", "Si in place of Sb at the dislocations of GaSb, by dislocation"], "definition": "The defect's energy in the perfect crystal less that at its best place found at the core, each over the same cell without it, so that a positive value means attraction. The defect is defined by the atoms added and removed, and may take any shape. The main value has the Fermi level at the middle of each method's own gap, and on each side the charge that HSE06 makes stable there, among those found. The cores' own bands keep their filling.", "cell": "A periodic cell of 576 atoms, 17.3 Å long along the line, has two straight dislocations of opposite sign, joined by a ribbon of intrinsic stacking fault. Each lies 21 Å from the nearest other, and the cell was strained to cancel its mean stress, except along the line. The two cores are chemically unlike, and can carry opposite charges, which shifts each one's electrostatic potential. One dislocation takes the defect.", "method": "Plane-wave PAW DFT in our DFT code, at 0 K, with no vibrations or spin–orbit coupling. Every run has a cutoff of 330 eV (the middle of its fade, and below the program's default for many elements), with our DFT code's larger frozen core for Sb, and Gaussian smearing of 0.01 eV. r²SCAN relaxed the structures, at its own lattice. The values in HSE06 and a dielectric-dependent r²SCAN hybrid (6.4% exact exchange, which is 1/ε∞ in r²SCAN) are single points on those. Each supercell's energy follows our DFT code's search for lower electronic states, magnetic ones included. The reference is a perfect supercell of 576 atoms with the same length along the line. Forces are under 0.02 eV/Å, at the k-point (¼, ¼, ¼). Charged cells have Kumagai and Oba's correction, with r²SCAN's static permittivity (a mean of 16.8), and the two cells are aligned by the potential at the atoms farthest from the cores. A charge counts only where our own test finds its carriers bound to the defect, and not spread through the cell or along a core. A carrier that only a hybrid's own relaxation would trap is missed.", "search": "At the core the learned potential PET-MAD made 64 relaxations, from unlike sites and from random leaps. At each charge of the main search another learned potential relaxed 44 starts. DFT relaxed 13 structures: the lowest of those and some sites picked for their strain or bonding, and at other charges its own lowest and some with a bond opened. The perfect crystal was searched likewise, with 3 in DFT.", "known_errors": "This kind of calculation missed its small check against measurements. In Si, r²SCAN binds neutral O 44% and neutral B 90% more strongly than measured, and neutral Au 53% more weakly, though measurements average over sites. A weaker check of sites, mostly against images of nitride alloys, passed with 9 of 10: in eight cases in GaN, AlN and diamond (four from one experiment) r²SCAN puts the solute on the observed side of the core, as its size alone would, and in GaN it picks the dislocation that gathers more Al, but not the one that gathers more Mg. Binding energies in other hosts, and the charge levels, are unchecked. In 15 repeats, a cell with 1.8 times the atoms changed r²SCAN's binding by 0.025 eV (3%) on average, and by up to 0.08 eV (20%) for a charged dopant in GaAs. In 5, a longer line changed it by 0.016 eV (1%) on average. In 29 random cases, two searches from different seeds, one twice as wide and neither with exchanges of atoms, gave main values within 0.05 eV in 25. For a vacancy and an interstitial in SiC they differed by 0.6 and 0.7 eV (19 and 66%). In 6 cases the energy at some charge differed by over 0.1 eV, so the other charges and the levels are less sure. On 67 bindings in 14 semiconductors, r²SCAN in VASP differed by 0.024 eV (2%) on average, and at most by 0.18 eV (43%), for Cu in InP. That leaves out five in which VASP ended in another spin state, and those in which it gave no value. In 58 tests of r²SCAN, PBEsol and RPBE on small cells, these settings gave forces within 0.5% of those at 600 eV with the default cores.", "doubts": ["A charged defect's binding here includes the electrostatic potential of a charged line, which depends on the distance to the other core, and in a real crystal on its screening.", "Some of these results are doubtful; see the notes after them."], "charge": {"at_the_core": -1, "in_the_perfect_crystal": -1}, "binding_energy_eV": {"r²SCAN": 0.37, "HSE06": 0.43, "dielectric-dependent r²SCAN hybrid": 0.4}, "agreement": "All find attraction. They span 0.06 eV, or 15% of their mean size.", "by_charge": {"+1": {"r²SCAN at the core": "leaves holes in a band", "r²SCAN in the perfect crystal": "leaves holes in a band"}, "0": {"r²SCAN at the core": "leaves holes in a band", "r²SCAN in the perfect crystal": "leaves holes in a band"}, "−1": {"r²SCAN at the core": "3 Ga + 1 Sb at 2.40–2.69 Å, 0.0 μB", "r²SCAN in the perfect crystal": "4 Ga at 2.42–2.43 Å, 0.0 μB", "binding_eV": {"r²SCAN": 0.37, "HSE06": 0.43}}}, "charge_levels": {"about": "Transitions between the charges that count, in eV above the perfect crystal's valence edge, so with no shallow, hydrogen-like ones. HSE06 has only the charges that r²SCAN makes stable in or near its gap, at the core or in the crystal. The core's are given only within the window in which the clean core stays neutral, as judged by the clean array's bands and by opening a bond to trap two carriers. Here it's narrowed by a deeper trap, which separate runs found by relaxing a guest's charged form without the guest.", "r²SCAN": {"crystal's_gap": 0.42, "in_the_perfect_crystal": "none found", "window": [0.07, 0.2], "at_the_core": "none found", "binding_eV_with_the_Fermi_level_at_the_window's_ends": [0.37, 0.37]}, "HSE06": {"crystal's_gap": 0.78, "in_the_perfect_crystal": "none found", "window": [0.1, 0.42], "at_the_core": "none found", "binding_eV_with_the_Fermi_level_at_the_window's_ends": [0.43, 0.43]}}, "by_place": {"about": "r²SCAN's binding at each unlike place that it relaxed, with the charge −1 there and in the perfect crystal.", "columns": ["x from the core's middle (Å)", "y", "the clean site's volume (% over the crystal's)", "nearest atoms", "binding (eV)"], "rows": [[0.9, -0.9, 5.1, "3 Ga + 1 Sb at 2.40–2.69 Å", 0.37], [-0.4, -0.9, 6.0, "3 Ga + 1 Sb at 2.40–2.70 Å", 0.35], [-3.0, -0.9, 8.5, "3 Ga + 1 Sb at 2.40–2.69 Å", 0.31], [-2.2, -4.4, -5.3, "4 Ga at 2.37–2.40 Å", 0.3], [1.5, -4.4, -4.8, "4 Ga at 2.37–2.41 Å", 0.3], [-9.8, 10.0, 0.2, "4 Ga at 2.42–2.43 Å", 0.0, "between the dislocations"]]}, "structures_in_r²SCAN": {"about": "Of the main states. Atoms are given in Å from the guest, with z along the line, and at the core y normal to {111}. The crystal's nearest neighbours are 2.66 Å apart. A Löwdin charge depends on its basis, and suits only a comparison of the two places.", "clean_core": {"period_ang": 8.67, "in_8.67_ang_of_line": {"rings_of_3_4_5_or_7_atoms": {"5": 4, "7": 8}, "atoms_without_their_four_usual_neighbours": {"Sb bonded to 3 Ga and 1 Sb": 4}}, "shortest_and_longest_bonds_ang": {"Ga–Sb": [2.6, 2.78], "Sb–Sb": [2.91, 2.91]}, "least_and_greatest_bond_angle_deg": [95, 134]}, "at_the_core": {"ang_from_the_core's_middle": 1.3, "side": "the extra half-plane's (compressed)", "clean_site's_Voronoi_volume_percent_over_the_crystal's": 5.1, "clean_site's_neighbours": {"Ga": 3, "Sb": 1}, "electron's_potential_energy_at_the_clean_site_over_the_far_atoms'_eV": -0.54, "nearest_atoms": "3 Ga + 1 Sb at 2.40–2.69 Å", "ang_off_its_site": 0.06, "host_atoms_that_moved_over_0.3_bonds": 0, "Lowdin_charge_e": 0.02, "moment_added_to_the_cell_muB": 0.0, "charge_correction_eV": 0.03, "atoms": ["Si 0.00 0.00 0.00", "Ga -1.36 1.02 1.70", "Ga -0.53 -2.33 -0.51", "Ga 0.15 1.10 -2.20", "Sb 2.44 0.05 1.14", "Sb 0.50 -3.46 1.63", "Sb 2.58 0.19 -2.96", "Sb -0.74 3.66 1.54", "Ga 3.83 1.11 -0.84", "Sb -3.89 0.20 1.38", "Ga 2.94 -2.54 1.44", "Sb 0.51 -3.44 -2.69", "Sb -1.21 0.03 -4.26", "Sb -1.22 0.02 4.27", "Sb -3.00 -3.31 -0.71", "Sb -0.52 3.70 -2.74", "Ga -0.74 -2.58 3.82", "Ga 2.91 -2.46 -2.89"]}, "in_the_perfect_crystal": {"nearest_atoms": "4 Ga at 2.42–2.43 Å", "ang_off_its_site": 0.01, "host_atoms_that_moved_over_0.3_bonds": 0, "Lowdin_charge_e": -0.01, "moment_added_to_the_cell_muB": 0.0, "charge_correction_eV": 0.03, "atoms": ["Si 0.00 0.00 0.00", "Ga 0.00 -2.42 0.00", "Ga 2.29 0.81 0.00", "Ga -1.14 0.81 1.98", "Ga -1.14 0.81 -1.98", "Sb 1.23 -3.50 -2.13", "Sb 1.23 -3.50 2.13", "Sb 3.71 0.01 2.13", "Sb 3.71 0.01 -2.13", "Sb 2.48 3.49 0.00", "Sb -2.46 -3.50 0.00", "Sb -1.24 3.49 2.15", "Sb -3.70 0.01 -2.15", "Sb -1.24 3.49 -2.15", "Sb -3.70 0.01 2.15", "Sb -0.02 0.01 4.29", "Sb -0.02 0.01 -4.29"]}}, "notes_on_the_results": {"doubts": ["In r²SCAN the clean cell would itself take up charge at that Fermi level, so the neutral line isn't the true reference there.", "Our DFT code warned of gap_may_close in HSE06 and the dielectric-dependent r²SCAN hybrid."]}, "run_times": ["r²SCAN relaxation of the host alone in the dipole's cell, with a search for lower electronic states, in our DFT code (576 atoms): 64 s on one H100.", "a search of a defect's sites and shapes, with the learned potential PET-MAD, 2 runs (576 atoms): 141 to 220 s each on 16 vCPUs (AMD EPYC, Intel Xeon).", "r²SCAN relaxation of the defect in the dipole's cell, with a search for lower electronic states, in our DFT code, 13 runs (576 atoms): 60 to 130 s each on one H100.", "relaxations with a learned potential, and not DFT, 6 runs (576 atoms): 2 to 9 s each on one shared H100.", "HSE06 single point of the defect in the dipole's cell, with a search for lower electronic states, in our DFT code, 2 runs (576 atoms): 143 to 145 s each on one H100.", "HSE06 single point of the host alone in the dipole's cell, with a search for lower electronic states, in our DFT code (576 atoms): 132 s on one H100.", "r²SCAN relaxation of carriers that the clean core traps, in the dipole's cell, with a search for lower electronic states, in our DFT code, 2 runs (576 atoms): 67 to 74 s each on one H100.", "HSE06 single point of carriers that the clean core traps, in the dipole's cell, with a search for lower electronic states, in our DFT code (576 atoms): 142 s on one H100.", "dielectric-dependent r²SCAN hybrid single point of the defect in the dipole's cell, with a search for lower electronic states, in our DFT code (576 atoms): 177 s on one H100.", "dielectric-dependent r²SCAN hybrid single point of the host alone in the dipole's cell, with a search for lower electronic states, in our DFT code (576 atoms): 180 s on one H100.", "r²SCAN relaxation of the host alone in the perfect supercell, with a search for lower electronic states, in our DFT code (576 atoms): 57 s on one H100.", "r²SCAN relaxation of the defect in the perfect supercell, with a search for lower electronic states, in our DFT code, 3 runs (576 atoms): 60 to 76 s each on one H100.", "HSE06 single point of the defect in the perfect supercell, with a search for lower electronic states, in our DFT code (576 atoms): 143 s on one H100.", "HSE06 single point of the host alone in the perfect supercell, with a search for lower electronic states, in our DFT code (576 atoms): 136 s on one H100.", "dielectric-dependent r²SCAN hybrid single point of the defect in the perfect supercell, with a search for lower electronic states, in our DFT code (576 atoms): 175 s on one H100.", "dielectric-dependent r²SCAN hybrid single point of the host alone in the perfect supercell, with a search for lower electronic states, in our DFT code (576 atoms): 161 s on one H100."]}